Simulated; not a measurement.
{"material": "amorphous Si₀.₇Ta₀.₃O₁.₃₁N₀.₅₆ on GaN", "family": "amorphous insulators on GaN and silicon carbide", "design": {"channel": "GaN", "host": "Si", "guest": "Ta", "share": 0.3, "nitrogen": 0.3}, "what": "band alignment of amorphous Si₀.₇Ta₀.₃O₁.₃₁N₀.₅₆ on GaN(0001)", "method": "The line-up is the mean of 10 stacks in r²SCAN, and the insulator's edges are the median of 6 vibrating cells in dielectric-dependent PBE0. All were quenched with the learned potential PET-MAD. The channel's edges are HSE06's, with spin–orbit coupling. The code is our DFT code, but for the channel's lattice and spin–orbit shift and the permittivity, which are VASP's. The interfaces are abrupt, with no interlayer. A stack has a gap if r²SCAN gives it over 0.3 eV at its one k-point. The others are averaged in, and the barriers are unsound if they are the majority. The optical permittivity is from r²SCAN in VASP.", "check_against_measurements": {"summary": "Barriers for holes were compared with 18 photoemission values from three groups, mostly of simple oxides on GaN. A change of insulator within one group's values was 0.63 eV off, against 1.03 eV for predicting no change, but among the metal oxides alone it was hardly better than predicting no change. Barriers for electrons failed the same check (1.6 eV off, no better than no change), and oxynitrides, the interface's own dipole and the other properties are unchecked.", "properties": {"barrier for holes": {"bar": "missed, with an error in a change of 0.63 eV, where 0.5 was allowed and predicting no change gives 1.03", "least_change_taken_as_resolved": "0.65 eV"}}, "failed": {"barrier for electrons": "an error in a change of 1.63 eV, against a bar of 0.50 and 1.60 for predicting no change"}}, "known_limit": "Against 12 measured cases on GaN and SiC, ten of this method's conduction edges were within about 0.8 eV, as often high as low. MgO's was about 3 eV too low, and that of an oxide of Al and Ti 1.5 eV too high. So a change in the barrier for electrons between insulators was no better than predicting none.", "caveats": ["By our own rule, a cell is partly crystallised if its cations' strongest Bragg peak is over half a perfect crystal's. Glassy ones have 0.15 to 0.4 of it, and some lie between.", "The hybrid's gaps of these glasses can miss those of real films by about 2 eV either way. Silica's is 9.9 eV against a measured 8.9 (Afanas'ev and Stesmans, 2000), and MgO's barriers on GaN are 2.3 eV for holes and 0.1 for electrons, against a measured 1.2 and 2.8 (Supardan and colleagues, 2019)."], "against_photoemission": "This very pair wasn't compared. In the check's SiO₂ on GaN, the barrier for holes is within 0.1 eV of the median of 2 series of measurements (whose values span 1.2 eV). Nitrogen moves the valence edge, and this design may miss by another amount.", "percent_of_stacks_with_a_gap": 50.0, "channel_gap_ev": 3.154, "values": {"electron_barrier_ev": 1.927, "hole_barrier_ev": 0.478, "insulator_gap_ev": 5.56, "density_g_cm3": 4.12, "optical_permittivity": 3.279}, "standard_errors_of_sampling": {"electron_barrier_ev": 0.177, "hole_barrier_ev": 0.207, "insulator_gap_ev": 0.226, "density_g_cm3": 0.064, "optical_permittivity": 0.083}, "partly_crystallised_but_counted_with_the_rest": {"stacks": "0 of 10", "cells_of_the_glass": "0 of 6"}, "definitions": "The barrier for holes is the channel's valence edge less the insulator's, and that for electrons is the insulator's conduction edge less the channel's. By our own rule, the glass's valence edge passes over one filled level for every 20 anions, which in oxides usually puts it 0.2 to 0.7 eV under the highest, and with nitrogen can put it further. Its conduction edge passes over up to as many empty levels that are spread over fewer than ten atoms.", "run_times": ["r²SCAN and HSE06 on the channel's crystal in our DFT code (4 atoms): 11 s on 16 vCPUs (Intel Xeon).", "melt, quench and vibrations of the glass with PET-MAD, 6 runs (115 atoms): 1,551 to 2,114 s each on 4 vCPUs (AMD EPYC).", "r²SCAN relaxation of the glass in our DFT code, 6 runs (115 atoms): 243 to 648 s each on 16 vCPUs (AMD EPYC, Intel Xeon).", "levels of the glass in our DFT code, once with HSE06 and twice with dielectric-dependent PBE0, 6 runs (115 atoms): 191 to 747 s each on 16 vCPUs (AMD EPYC, Intel Xeon).", "melt and quench of the insulator on the channel with PET-MAD, 10 runs (299 atoms): 1,146 to 1,755 s each on 16 vCPUs (AMD EPYC, Intel Xeon).", "r²SCAN relaxation of the stack in our DFT code, 10 runs (389 atoms): 468 to 1,079 s each on 16 vCPUs (AMD EPYC, Intel Xeon)."]}